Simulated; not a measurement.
{"formula": "MgHf3P4", "space_group": "P2/c", "property": "Bader charges", "method": {"name": "r²SCAN, with Bader's analysis of the density", "program": "our DFT code", "known_error": "In our tests on over 100 crystals, our DFT code's and VASP's mean charges of an element differed by 0.01 e in the median, and by about 0.3 e at most, in perchlorates, where our DFT code's match a calculation with all the electrons."}, "notes": ["A Bader charge is not an oxidation state: in a salt it's usually smaller, and in an alloy it also counts how the atoms share the space.", "Our own script averages the atoms' charges, and gives any maximum of the density on a bond between two like atoms of a non-metal or metalloid to those atoms.", "Electrons between the atoms, as in an electride, count as an atom's unless the density has a maximum there.", "The values leave out spin–orbit coupling."], "values": {"mean_charges_e": {"Mg": 1.69, "Hf": 1.87, "P": -1.82}, "mean_basin_volumes_Å3": {"Mg": 5.5, "Hf": 13.2, "P": 24.9}}, "structure": {"cell": {"a": 6.445, "b": 7.434, "c": 6.412, "beta": 109.47}, "sites": [["Mg", "2e", 0, 0.1162, 0.25], ["Hf", "2e", 0, 0.6213, 0.25], ["Hf", "2f", 0.5, 0.3788, 0.25], ["Hf", "2f", 0.5, 0.8729, 0.25], ["P", "4g", 0.2491, 0.372, 0.4981], ["P", "4g", 0.2516, 0.1276, 0.0023]], "relaxed_in": "r²SCAN", "starting_structure": "a calculated one from the Alexandria database"}, "ground_state": {"method": "r²SCAN", "program": "our DFT code", "energy_above_hull_meV_per_atom": 25, "magnetic_order": "none"}, "run_times": {"this_property": ["Our DFT code, r²SCAN single point with Bader charges (16 atoms, 300 k-points): 45 s on 16 vCPUs (AMD EPYC)."]}}